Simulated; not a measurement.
{"formula": "Y2Mg3Au2", "space_group": "C2/m", "property": "relaxed structure and formation energy", "method": {"name": "r²SCAN", "program": "our DFT code", "known_error": "On alloys and other crystals with few anions or none in our tests, it missed measured formation enthalpies by 0.05 eV per atom and volumes by 1.5% on average. Its competing phases and elements may have used any of our builds. Put on one zero, their energies agreed within 0.13 meV per atom in nine of ten, but about one magnetic run in fifty ended in another state."}, "notes": ["A learned potential took the relaxation's first steps, and DFT finished it. No distortion of lower symmetry was looked for, except any that an order of spins or orbitals brings, so the crystal may be unstable against one.", "The values with spin–orbit coupling rest on a further run, with no atom moved. All the others leave it out. In our tests on six compounds, our DFT code and VASP differed by 0.01 eV per atom on average in the coupling's effect on the formation energy.", "The hull is built from a list of measured and predicted phases of these elements, in the same method. Most of those were relaxed by a learned potential and then loosely by DFT, which in a few left the potential's cell as it was.", "In our tests the cohesive energies of 22 transition metals missed by 0.4 eV per atom on average, and a compound carries its elements' errors in proportion.", "The states at the Fermi level are averaged over about 0.1 eV.", "A label such as Mg1 counts that element's sites, in the structure's order.", "The formation energy is relative to hcp Y (ferromagnetic in r²SCAN, unlike the real metal; the moments lower that metal by about 40 meV per Y atom), hcp Mg and fcc Au.", "Our list of phases has no other structure of this formula, so none was compared."], "structure": {"cell": {"a": 10.082, "b": 4.558, "c": 7.399, "beta": 110.99}, "sites": [["Y", "4i", 0.3629, 0, 0.2111], ["Mg", "2a", 0, 0, 0], ["Mg", "4i", 0.1315, 0, 0.4365], ["Au", "4i", 0.3396, 0, 0.7927]], "relaxed_in": "r²SCAN", "before_relaxation": {"source": "a calculated one from the Alexandria database", "space_group": "C2/m", "cell": {"a": 10.16, "b": 4.559, "c": 7.452, "beta": 111.09}, "sites": [["Y", "4i", 0.3623, 0, 0.212], ["Mg", "2a", 0, 0, 0], ["Mg", "4i", 0.1292, 0, 0.4367], ["Au", "4i", 0.3401, 0, 0.7933]]}}, "values": {"formation_energy_eV_per_atom": -0.613, "energy_above_hull_meV_per_atom": 22, "cohesive_energy_eV_per_atom": 3.5, "band_gap_eV": 0.0, "states_at_fermi_level_per_eV_per_atom": 0.49, "unenhanced_sommerfeld_coefficient_mJ_per_K2_per_mol_of_atoms": 1.15, "density_g_per_cm3": 6.74, "volume_Å3_per_atom": 22.68, "magnetic_order": "none", "formation_energy_with_spin_orbit_eV_per_atom": -0.635, "band_gap_with_spin_orbit_eV": 0.0, "states_at_fermi_level_with_spin_orbit_per_eV_per_atom": 0.49, "dimensions_of_bonding": 3, "is_polar": false, "nearest_neighbours_Å": {"Mg–Au": 2.72, "Y–Au": 3.01}, "neighbours": {"Y": "4 Au (1 at 3.01, 1 at 3.02 and 2 at 3.05 Å) and 8 Mg at 3.32 to 3.47 Å", "Mg1": "4 Au at 2.90 Å, 2 Mg at 3.02 Å and 6 Y (4 at 3.33 and 2 at 3.42 Å)", "Mg2": "3 Au (1 at 2.72 and 2 at 2.92 Å), 4 Mg (1 at 3.02, 1 at 3.11 and 2 at 3.19 Å) and 5 Y (1 at 3.32, 2 at 3.45 and 2 at 3.47 Å) [distorted cuboctahedron]", "Au": "5 Mg (1 at 2.72, 2 at 2.90 and 2 at 2.92 Å) and 4 Y (1 at 3.01, 1 at 3.02 and 2 at 3.05 Å)"}, "shortest_distances_of_other_pairs_Å": {"Au–Au": 3.57, "Y–Y": 3.88}, "lowest_mixture_of_other_formulas": [{"formula": "YMgAu", "space_group": "P-62m", "share_of_atoms": 0.589, "formation_energy_eV_per_atom": -0.738, "structure_is_from": "the Materials Project"}, {"formula": "Y5Mg13Au5", "space_group": "Cmcm", "share_of_atoms": 0.411, "formation_energy_eV_per_atom": -0.488, "structure_is_by_analogy": true}], "energy_above_that_mixture_meV_per_atom": 22}, "notes_on_the_results": {"notes": ["The relaxed crystal is itself among the listed phases, one from Alexandria.", "No lower state came from starting with parallel or opposed spins."]}, "run_times": {"relaxation_and_ground_state": ["The learned potential PET-MAD, first guess at the structure, which DFT may not use (7 atoms): 12 s on 4 vCPUs (AMD EPYC).", "Our DFT code, r²SCAN single point, 7 runs (7 atoms): from 10 s (72 k-points, spin-polarised) to 25 s (192 k-points, spin-polarised, light settings) on 4 vCPUs, summing to 97 s.", "Our DFT code, r²SCAN single point, 5 runs: from 9 s (7 atoms, 576 k-points) to 18 s (14 atoms, 120 k-points, spin-polarised, light settings) on 16 vCPUs (AMD EPYC), summing to 71 s.", "Our DFT code, r²SCAN relaxation, 2 runs (7 atoms): 10 s (240 k-points, 5 steps) and 15 s (576 k-points, 4 steps) on 16 vCPUs (AMD EPYC).", "Our DFT code, r²SCAN single point with band energies (7 atoms, 288 k-points, bands at 432 k-points): 11 s on 16 vCPUs (AMD EPYC).", "Our DFT code, r²SCAN single point with density of states (7 atoms, 135 k-points, 1,080-point k-mesh for the density of states): 7 s on 16 vCPUs (AMD EPYC).", "Our DFT code, r²SCAN+SOC single point with density of states (7 atoms, 135 k-points, 1,080-point k-mesh for the density of states): 25 s on 16 vCPUs (AMD EPYC).", "Together these used 44 vCPU-minutes."]}}